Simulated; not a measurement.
{"step": "Ni(tmeda)Cl2* → Ni(tmeda)Cl* + Cl*", "covered_by": "Cl*, 10 in the cell, or 6.1 a nm²", "abbreviations": {"tmeda": "tetramethylethylenediamine, C6H16N2"}, "face": "NiAl(110)", "about": "Part of a network of reactions for the thermal atomic layer deposition of NiAl on itself. The slab was cut from the crystal at rev-vdW-DF2's lattice (a = 2.881 Å), and is 6.2 Å thick, with its lowest 50% of atoms held and Al and Ni outermost. In rev-vdW-DF2 it had the lowest surface energy of 8 endings of 5 low-index faces that aren't polar, each in its smallest cell, at chemical potentials midway between those of the film's equilibria with its two neighbouring solids. In rev-vdW-DF2's tests of this slab with Cl, CO and an adatom, a finer k-mesh than the energies' moved an energy of adsorption by up to 0.02 eV (1.2%), a wider cell (where the site was the same) by 0.01 eV (1.1%), and more held layers by 0.04 eV (2.9%), where the percentages are of those energies' mean size.", "method": "Plane-wave PAW DFT in our DFT code. rev-vdW-DF2 made the structures and vibrations, from starts that learned potentials proposed, and r²SCAN+rVV10, optB88-vdW and RPBE are single points on those structures. optB88-vdW is close kin to rev-vdW-DF2, so their agreement shows little. RPBE has no dispersion, so it binds large fragments too weakly, to the slab and to each other. A star marks what is adsorbed. Energies are electronic, with no zero-point energy unless they say so. PET-MAD ran with D3 dispersion. The slab is Al56Ni56, with its lowest 56 atoms held, in a cell of 1.64 nm² by 25 Å, with a dipole correction. Its k-mesh is 2×2 shifted for structures and 3×3 for energies, which are extrapolated from a Gaussian smearing of 0.2 eV. Each energy had a search for lower electronic states. rev-vdW-DF2's also tested for a magnet, and the other methods have spin only where it found one. In a bond or a structure the slab's atoms are marked (s) and the layer's (l), and z is from the slab's highest atom under the layer alone. Atoms count as bonded within 1.22 times the sum of their covalent radii plus 0.1 Å, and hollows of different stacking aren't told apart. Wavenumbers are with the slab held still, so by the reduced mass the stretch of a bond to one of its atoms is too low, by up to about half where that atom is much the lighter. The layer is held still too, so the stretch of a heavy atom's bond to one of its light atoms can be several times too low. The layer's copies are spectators, and whatever the equation names is added to them. Every structure has that same count, which stay whole on the slab but are arranged anew, and its energy is taken against the layer alone, as its own search arranged it, which needn't be the lowest way. What is added can squeeze the spectators into the rest of a small cell, which can cost more than on a wide face at this coverage. Only a metal atom that is added, bare or in a complex, may bond to spectators, and not if one of its ligands is their like. Any other bond to one counts as another species, and so as another step. Whether such a layer would form, or last at a process's temperature, isn't tested here. Each reactant and product is at its lowest found, in a cell of its own with the whole layer. But Ni(tmeda)Cl2* was sought by landing the free molecule, so a lower form may lie behind a barrier. A path may pass through such a form, and the values still count from the given one.", "the_layer_alone_in_rev-vdW-DF2": {"copies_by_their_bonds": {"Cl to 2 Al and 1 Ni": 5, "Cl to 1 Al and 1 Ni": 4, "Cl to 1 Al and 2 Ni": 1}}, "search": "The learned potential PET-MAD began 18 scans and 40 guesses with the bonds half made, tried tops in 96 further arrangements of the spectators, and refined the lowest. DFT tried 2 of its lowest paths, and a lower one may exist. Moves between sites, of the spectators too, are taken to be faster than the step.", "known_errors": ["Against 15 barriers of small molecules on Ru, Rh, Ir and NiAl, derived from measurements (three are those of functionals that match molecular beams, one of them RPBE), the mean absolute error was 0.41 eV (46% of the mean size) in rev-vdW-DF2, 0.50 (55%) in r²SCAN+rVV10, 0.35 (39%) in optB88-vdW and 0.16 (18%) in RPBE. On average rev-vdW-DF2 put the 7 from the gas 0.56 eV (77%) too low, the 5 splittings on the surface 0.29 eV (31%) too low and the 3 recombinations 0.28 eV (22%) too high. In rev-vdW-DF2, 29 differences between them of over 0.2 eV (0.87 on average) were 58% off, and 86% had the right sign. So rev-vdW-DF2 missed our pass mark (0.2 eV and 25%, with differences under 50% off and 85% right in sign). RPBE met it. Trends between faces are barely tested. No measured case had a halogen, a precursor or a large ligand, or was on Mo or a silicide.", "In all 26 whole reactions that were checked against tabulated enthalpies (of metal halides, carbonyls and RuO₄), all four methods put the way from the gaseous precursor to the film too far uphill, by a mean 1.6 to 1.9 eV a molecule (47% to 57% of the mean size). Their spread doesn't show this error, and how it's shared among the steps is unknown.", "That check is of clean faces. Among spectators only two values were checked, water's binding among O on Ru and CO's barrier to burning among O on Rh (with 0.44 of a layer, against the measured 0.5), and the mean absolute error was 0.18 eV (20% of the mean size) in rev-vdW-DF2, 0.33 (37%) in r²SCAN+rVV10, 0.18 (21%) in optB88-vdW and 0.27 (30%) in RPBE. These are too few for a pass.", "A lower arrangement may exist. A fragment that is no step's reactant has seldom had such a start.", "Of 161 random states and tops on covered faces, a search twice as long from another seed found one lower by over 0.1 eV for 29 (18%), by 1.12 eV at most, and only a higher one for 25. It found one for 1 of the 2 that had none.", "In 14 random cases with no spin in the narrower cells, VASP's r²SCAN+rVV10 gave the saddles' heights over their two ends within 0.008 eV of this program's on average (1.0% of their mean size), and 0.04 eV at worst."], "outcome": "In DFT a rough band between a minimum of the reactants and one of the products showed no saddle above both, so the top is the highest minimum on it.", "top_above_the_reactants_eV": {"covered": {"rev-vdW-DF2": 0.55, "r²SCAN+rVV10": 0.5, "optB88-vdW": 0.66, "RPBE": 1.29, "range": "0.79 eV, 105% of their mean size (0.16 eV without RPBE)"}, "clean": {"r²SCAN+rVV10": 0.26, "optB88-vdW": 0.25, "RPBE": 0.37}}, "top_above_the_free_molecule_eV": {"covered": {"rev-vdW-DF2": -1.29, "r²SCAN+rVV10": -0.97, "optB88-vdW": -1.43, "RPBE": 1.35, "range": "2.78 eV, 221% of their mean size (0.46 eV without RPBE)", "signs": "differ, but only by RPBE's"}, "clean": {"r²SCAN+rVV10": -1.18, "optB88-vdW": -1.51, "RPBE": 0.29}}, "rise_of_the_top_from_the_clean_face_eV": {"r²SCAN+rVV10": 0.21, "optB88-vdW": 0.08, "RPBE": 1.05, "signs": "agree"}, "rates": {"about": "By transition-state theory, at kT/h over the highest in free energy of the top and the two sides, with no tunnelling, diffusion or count of equivalent paths. Where two fragments meet, a constant is per site, and is to be multiplied by both coverages. The adsorbate's atoms vibrate harmonically on a rigid slab, with imaginary modes and those under 50 cm⁻¹ raised to that, which understates the entropy of what is loosely bound. They leave out the layer's own vibrations and the entropy of its arrangements. The products apart have no energy here, so no rise to them is counted.", "°C": [200, 300, 400], "forward": {"rev-vdW-DF2_zero_point_change_to_the_top_eV": -0.03, "rev-vdW-DF2_prefactor_over_the_top_at_300_°C_per_s": "2.6e+13", "log10_rate_constant_per_s": {"rev-vdW-DF2": [7.8, 8.9, 9.6], "r²SCAN+rVV10": [8.3, 9.3, 10.0], "optB88-vdW": [6.6, 7.9, 8.8], "RPBE": [-0.1, 2.4, 4.1], "range": [8.4, 6.9, 5.9], "range_without_RPBE": [1.7, 1.4, 1.2]}}, "from_the_gas": {"about": "Of an ideal gas that is trapped at every collision, and then either leaves or takes this step, on 15 sites a nm². It assumes a free way to where the path begins, which may be a ready hole in the layer, so the real chance may be orders of magnitude lower.", "collisions_per_site_and_s_at_10_Pa": [5200.0, 4700.0, 4300.0], "log10_chance_per_collision_if_the_way_in_is_free": {"rev-vdW-DF2": [0.0, 0.0, 0.0], "r²SCAN+rVV10": [0.0, 0.0, 0.0], "optB88-vdW": [0.0, 0.0, 0.0], "RPBE": [-19.1, -16.3, -14.4], "range": [19.1, 16.3, 14.4], "range_without_RPBE": [0.0, 0.0, 0.0]}}}, "in_rev-vdW-DF2": {"apart": {"Ni(tmeda)Cl2*": "Cl to 1 Al (×2)"}, "along_the_path": {"before": {"eV_against_the_top_on_the_structures_mesh": -0.23, "parting_Ni1–Cl26_Å": 2.25, "bonded": "Cl to 1 Ni; Cl to 1 Al and 1 Ni"}, "top": {"eV_against_the_top_on_the_structures_mesh": 0.0, "parting_Ni1–Cl26_Å": 4.0, "bonded": "Ni to 1 Al and 1 Ni; Cl to 2 Al and 1 Ni; Cl to 1 Ni"}, "after": {"eV_against_the_top_on_the_structures_mesh": 0.0, "parting_Ni1–Cl26_Å": 4.0, "bonded": "Ni to 1 Al and 1 Ni; Cl to 2 Al and 1 Ni; Cl to 1 Ni"}}, "at_the_top": {"bonds_to_the_slab_Å": {"Ni1–Al(s)": [2.47], "Ni1–Ni(s)": [2.78], "Cl26–Al(s)": [2.34, 2.5], "Cl26–Ni(s)": [2.48], "Cl27–Ni(s)": [2.26]}, "own_bonds_Å": {"Ni1–N6": 2.13, "C2–N6": 1.48, "N6–C7": 1.48, "N6–C11": 1.49, "C11–C14": 1.51, "Ni1–N17": 2.26, "C14–N17": 1.47, "N17–C18": 1.48, "N17–C22": 1.47, "Ni1–Cl27": 2.22}, "bader_charge_e": -0.85, "bader_charges_e": {"Ni1": 0.23, "C2": 0.29, "N6": -0.95, "C7": 0.29, "C11": 0.3, "C14": 0.32, "N17": -0.94, "C18": 0.3, "C22": 0.3, "Cl26": -0.76, "Cl27": -0.52}, "work_function_eV": {"the_layer_alone": 5.05, "with_it": 3.98}, "moment_of_the_cell_μB": 0.84, "wavenumbers_cm-1": "40 52 65 77 80 95 104 108 117 141 148 167 172 187 214 226 236 252 263 282 289 303 306 364 395 433 452 457 488 575 766 789 923 941 989 998 1003 1025 1049 1074 1078 1106 1139 1161 1195 1222 1227 1261 1271 1332 1365 1381 1385 1406 1413 1420 1421 1423 1429 1440 1442 1443 1446 1450 1467 2876 2888 2889 2891 2896 2919 2983 2997 3001 3003 3006 3018 3048 3053 3058 3083", "to_the_nearest_spectators_Å": ["H25–Cl(l) 2.52", "H8–Cl(l) 2.73", "H3–Cl(l) 2.80"], "structure_Å": "Ni1 0.00 0.00 2.16; C2 2.79 0.83 3.18; H3 3.10 -0.22 3.06; H4 3.42 1.31 3.96; H5 2.97 1.36 2.23; N6 1.36 0.92 3.52; C7 0.98 2.34 3.63; H8 1.12 2.82 2.66; H9 -0.08 2.41 3.91; H10 1.60 2.86 4.39; C11 1.17 0.24 4.84; H12 2.05 0.42 5.49; H13 0.30 0.70 5.33; C14 0.95 -1.24 4.63; H15 0.90 -1.76 5.61; H16 1.77 -1.68 4.06; N17 -0.30 -1.44 3.87; C18 -1.47 -1.14 4.72; H19 -2.39 -1.43 4.19; H20 -1.41 -1.72 5.67; H21 -1.54 -0.07 4.96; C22 -0.41 -2.84 3.43; H23 -1.33 -2.97 2.84; H24 -0.44 -3.53 4.29; H25 0.44 -3.10 2.80; Cl26 -1.88 3.51 1.72; Cl27 -2.21 -0.06 1.96; Al(s) -0.14 -1.13 -0.03; Ni(s) -0.14 1.35 -0.27; Al(s) -0.15 3.81 -0.06; Al(s) -2.52 2.24 -0.15; Ni(s) -2.49 4.75 -0.33; Ni(s) -2.53 -0.19 -0.27; Cl(l) 2.77 -3.23 1.86; Cl(l) 3.31 4.04 1.58; Cl(l) 5.33 -1.29 1.74"}}, "notes": ["Each method takes the free molecule at its own lowest spin, with 0 unpaired electrons in rev-vdW-DF2, but 2 in r²SCAN+rVV10 and 2 in RPBE. On the surface they all began from rev-vdW-DF2's spin, so one that favours another may bind it too weakly, by up to several tenths of an eV."], "doubts": ["The barrier to getting through the layer from the gas has no estimate here, and may be what limits this step."], "notes_on_the_results": {"doubts": ["Another path has a saddle in rev-vdW-DF2, at +0.25 eV from this top."]}, "run_times": ["a search for a fragment's layers with the learned potential PET-MAD (134 atoms): 3,970 s on 16 vCPUs (Intel Xeon).", "anneals by molecular dynamics, and relaxations with a learned potential, and not DFT (122 atoms): 92 s on one shared H100.", "relaxations with a learned potential, and not DFT (122 atoms): 1 s on one shared H100.", "rev-vdW-DF2 relaxation of a slab in our DFT code, 5 runs (122 atoms): 142 to 528 s each on 16 vCPUs (AMD EPYC, Intel Xeon).", "rev-vdW-DF2 single point on a slab in our DFT code, with a search for lower electronic states, 3 runs (122 atoms): 49 to 788 s each on 16 vCPUs (AMD EPYC, Intel Xeon).", "a search for a fragment's poses with the learned potential PET-MAD (139 atoms): 612 s on 16 vCPUs (AMD EPYC).", "a search for a step's saddles with the learned potential PET-MAD, 2 runs (139 to 149 atoms): 1,663 to 3,397 s each on 16 vCPUs (AMD EPYC, Intel Xeon).", "a search for a fragment's poses among spectators with the learned potential PET-MAD (149 atoms): 1,117 s on 16 vCPUs (Intel Xeon).", "rev-vdW-DF2 search for a saddle and its ends in our DFT code, with the learned potential PET-MAD choosing the steps (149 atoms): 7,719 s on 16 vCPUs (AMD EPYC).", "r²SCAN+rVV10 single point on a slab in our DFT code, with a search for lower electronic states (122 atoms): 254 s on 16 vCPUs (AMD EPYC).", "optB88-vdW single point on a slab in our DFT code, with a search for lower electronic states (122 atoms): 100 s on 16 vCPUs (AMD EPYC).", "RPBE single point on a slab in our DFT code, with a search for lower electronic states (122 atoms): 64 s on 16 vCPUs (AMD EPYC).", "rev-vdW-DF2 single point on a slab in our DFT code, with a search for lower electronic states (149 atoms): 220 s on 32 vCPUs (AMD EPYC).", "r²SCAN+rVV10 single point on a slab in our DFT code, with a search for lower electronic states (149 atoms): 1,863 s on 32 vCPUs (Intel Xeon).", "optB88-vdW single point on a slab in our DFT code, with a search for lower electronic states (149 atoms): 208 s on 32 vCPUs (Intel Xeon).", "RPBE single point on a slab in our DFT code, with a search for lower electronic states (149 atoms): 139 s on 32 vCPUs (AMD EPYC).", "rev-vdW-DF2 force constants of an adsorbate by finite differences in our DFT code, 5 runs (149 atoms): 1,204 to 4,941 s each on 16 vCPUs (AMD EPYC, Intel Xeon)."]}